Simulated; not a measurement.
{"material": "monolayer MoSSe (Se side down) on Ag(100)", "family": "contacts to monolayer semiconductors", "design": {"channel": "Se-down-MoSSe", "contact": "Ag", "face": "(100)"}, "system": "monolayer MoSSe (Se side down) on Ag(100)", "channel": "MoSSe (Se side down)", "contact": "Ag", "contact_structure": "fcc", "contact_face": "(100)", "method": "One unstrained sheet on a slab of the contact, relaxed in r²SCAN+rVV10 by our DFT code, with 0.1 eV of Gaussian smearing, from a structure that the learned potential PET-MAD had chosen and relaxed. The Fermi level and the electrostatic potential are from r²SCAN+rVV10 single points in our DFT code. The work of separation is from r²SCAN+rVV10 single points on the whole and its two parts, in our DFT code. The free sheet's HSE06 band edges, from our DFT code, with corrections for spin–orbit coupling and the k-mesh from r²SCAN+rVV10 in VASP 6.6.1 (our patched build), are placed by the electrostatic potential at the sheet's innermost atoms. The values are the cells' weighted mean. The sheet can shift the work function even of this contact's underside, so that is taken from a single point on each bare slab, with the contact's atoms left in place, in r²SCAN+rVV10 in our DFT code. The change in the vacuum level is counted from that bare underside too, so it includes any change that the sheet makes by moving the contact's top atoms.", "check_against_measurements": {"summary": "Against published spectra of 18 monolayers on clean conductors (such as those of Bruix et al.), hole barriers were 0.20 eV off (root mean square, and 0.64 at worst), and the change from one channel to another 0.13 eV off, while three monolayer transistors' electron barriers (Xing et al. and Liu et al.) were 0.16 to 0.63 eV under the calculated ones. The change from one contact to another is much less sure: in those spectra it was 0.23 eV off, no better than predicting no change (0.20), and in devices, mostly of thicker flakes that were calculated as one sheet, it was 0.34 eV off against 0.42, a gain that rests on one laboratory's series, with only 5 of 14 large calculated changes measured at half their size or more. One more measured contact gave no result, as its relaxation didn't settle. A later comparison, with one spectrum each of MoSSe, WSSe, PtTe₂, phosphorene, arsenene and PbI₂ (such as that of Sakano et al.), was worse: their hole barriers were 0.38 eV off (0.73 for phosphorene), and a change of channel 0.41 eV, against 0.73 for predicting none. Beyond those, only the dichalcogenides of Mo and W, PtSe₂, InSe and GaSe were compared. The other properties, the metallic compounds and most of the other contacts weren't.", "properties": {"electron barrier": {"bar": "missed, with an error of 0.23 eV in a change of contact in spectra, against 0.20 for predicting no change, though it met the bar in devices and, over all the spectra, for a change of channel", "least_change_taken_as_resolved": "0.45 eV"}, "hole barrier": {"bar": "missed, with an error of 0.23 eV in a change of contact in spectra, against 0.20 for predicting no change, though it met the bar in devices and, over all the spectra, for a change of channel", "least_change_taken_as_resolved": "0.45 eV"}}, "failed": {"a barrier's change between two contacts, against spectra": "an error in a change of 0.23 eV, against a bar of 0.40 and 0.20 for predicting no change, though it beat that against devices"}}, "limits": "This is an ideal, clean and static contact to an undoped sheet, unlike a metal that is evaporated straight onto one. The free sheet's edges are moved rigidly, which leaves out the contact's screening of the gap and the mixing of their states. Barriers read from transistors can be far lower. Only pure Fe, Co and Ni have spin, and no charge density wave is looked for, though a contact's free top layer can relax into one. A thin slab's work function and the change in its vacuum level swing with its thickness, and the sheet can settle differently on each slab. Here the two slabs' changes are 0.12 eV apart (2.8% of the work function).", "notes": ["its edges are moved with the potential at its middle, so once carriers enter a band that lies on one side, the barriers can be off by about 0.3 eV"], "caution": "Some of these results are doubtful; see the notes after them.", "definitions": "The electron barrier is the sheet's conduction edge less the Fermi level, and the hole barrier the Fermi level less its valence edge. The spacing is between the two facing planes of atoms. The work of separation parts the two without letting either relax.", "free_sheet": {"structure": "Janus 2H", "lattice_A": [3.237, 3.237], "ionisation_energy_eV": 5.588, "electron_affinity_eV": 3.641}, "values": {"electron_barrier_eV": 0.661, "hole_barrier_eV": 1.287, "work_function_of_slab_underside_eV": 4.259, "vacuum_level_change_on_adding_sheet_eV": 0.778, "rigid_work_of_separation_J_per_m2": 0.728, "spacing_between_outer_planes_A": 2.713}, "cells": [{"contact_thickness": "5 planes", "contact_strains": [0.0293, -0.0276], "area_A2": 99.8, "weight": 0.5, "values": {"electron_barrier_eV": 0.681, "hole_barrier_eV": 1.267, "work_function_of_slab_underside_eV": 4.223, "vacuum_level_change_on_adding_sheet_eV": 0.838, "rigid_work_of_separation_J_per_m2": 0.738, "spacing_between_outer_planes_A": 2.712}, "largest_force_eV_per_A": 0.012, "structure_from_learned_potential": {"cell_A": [[-1.618, 8.409, 0.0], [-11.328, -2.803, 0.0], [0.0, 0.0, 28.228]], "symbols": ["Mo", "S", "Se", "Mo", "S", "Se", "Mo", "S", "Se", "Mo", "S", "Se", "Mo", "S", "Se", "Mo", "S", "Se", "Mo", "S", "Se", "Mo", "S", "Se", "Mo", "S", "Se", "Mo", "S", "Se", "Mo", "S", "Se", "Ag", "Ag", "Ag", "Ag", "Ag", "Ag", "Ag", "Ag", "Ag", "Ag", "Ag", "Ag", "Ag", "Ag", "Ag", "Ag", "Ag", "Ag", "Ag", "Ag", "Ag", "Ag", "Ag", "Ag", "Ag", "Ag", "Ag", "Ag", "Ag", "Ag", "Ag", "Ag", "Ag", "Ag", "Ag", "Ag", "Ag", "Ag", "Ag", "Ag", "Ag", "Ag", "Ag", "Ag", "Ag", "Ag", "Ag", "Ag", "Ag", "Ag", "Ag", "Ag", "Ag", "Ag", "Ag", "Ag", "Ag", "Ag", "Ag", "Ag"], "positions_A": [[-17.228, 5.744, 19.683], [-17.227, 7.613, 21.225], [-17.222, 7.611, 18.001], [-18.846, 8.543, 19.684], [-18.854, 10.411, 21.225], [-18.857, 10.402, 17.999], [-13.993, 5.755, 19.684], [-13.992, 7.623, 21.226], [-13.986, 7.63, 18.003], [-15.61, 8.557, 19.684], [-15.617, 10.423, 21.228], [-15.618, 10.421, 17.997], [-17.236, 11.348, 19.685], [-17.231, 13.22, 21.224], [-17.228, 13.22, 18.011], [-10.76, 5.747, 19.684], [-10.756, 7.615, 21.224], [-10.749, 7.623, 17.994], [-12.371, 8.556, 19.685], [-12.38, 10.423, 21.225], [-12.377, 10.425, 17.997], [-14.001, 11.36, 19.687], [-13.998, 13.228, 21.227], [-13.998, 13.231, 18.0], [-7.526, 5.734, 19.682], [-7.519, 7.606, 21.223], [-7.514, 7.604, 18.004], [-9.135, 8.543, 19.683], [-9.139, 10.412, 21.224], [-9.133, 10.408, 17.998], [-10.758, 11.35, 19.686], [-10.764, 13.217, 21.225], [-10.766, 13.214, 17.992], [-9.552, 3.527, 15.237], [-6.716, 4.25, 15.244], [-3.88, 4.901, 15.238], [-1.05, 5.572, 15.231], [-9.073, 0.7, 15.24], [-6.248, 1.43, 15.244], [-3.414, 2.08, 15.242], [-0.576, 2.75, 15.243], [-8.484, -2.083, 15.238], [-5.658, -1.359, 15.244], [-2.819, -0.707, 15.246], [0.023, -0.038, 15.243], [-11.261, 4.555, 13.208], [-8.429, 5.256, 13.208], [-5.597, 5.956, 13.208], [-2.765, 6.657, 13.208], [-10.721, 1.752, 13.208], [-7.889, 2.453, 13.208], [-5.057, 3.153, 13.208], [-2.225, 3.854, 13.208], [-10.182, -1.051, 13.208], [-7.35, -0.35, 13.208], [-4.518, 0.35, 13.208], [-1.686, 1.051, 13.208], [0.0, 0.0, 11.12], [-8.496, -2.102, 11.12], [-5.664, -1.402, 11.12], [-2.832, -0.701, 11.12], [-1.079, 5.606, 11.12], [-9.575, 3.504, 11.12], [-6.743, 4.204, 11.12], [-3.911, 4.905, 11.12], [-0.539, 2.803, 11.12], [-9.036, 0.701, 11.12], [-6.204, 1.402, 11.12], [-3.372, 2.102, 11.12], [-1.686, 1.051, 9.032], [-10.182, -1.051, 9.032], [-7.35, -0.35, 9.032], [-4.518, 0.35, 9.032], [-2.765, 6.657, 9.032], [-11.261, 4.555, 9.032], [-8.429, 5.256, 9.032], [-5.597, 5.956, 9.032], [-2.225, 3.854, 9.032], [-10.721, 1.752, 9.032], [-7.889, 2.453, 9.032], [-5.057, 3.153, 9.032], [-3.372, 2.102, 7.0], [-0.539, 2.803, 7.0], [-9.036, 0.701, 7.0], [-6.204, 1.402, 7.0], [-2.832, -0.701, 7.0], [0.0, 0.0, 7.0], [-8.496, -2.102, 7.0], [-5.664, -1.402, 7.0], [-3.911, 4.905, 7.0], [-1.079, 5.606, 7.0], [-9.575, 3.504, 7.0], [-6.743, 4.204, 7.0]]}, "structure_after_dft": {"cell_A": [[-1.618, 8.409, 0.0], [-11.328, -2.803, 0.0], [0.0, 0.0, 28.228]], "symbols": ["Mo", "S", "Se", "Mo", "S", "Se", "Mo", "S", "Se", "Mo", "S", "Se", "Mo", "S", "Se", "Mo", "S", "Se", "Mo", "S", "Se", "Mo", "S", "Se", "Mo", "S", "Se", "Mo", "S", "Se", "Mo", "S", "Se", "Ag", "Ag", "Ag", "Ag", "Ag", "Ag", "Ag", "Ag", "Ag", "Ag", "Ag", "Ag", "Ag", "Ag", "Ag", "Ag", "Ag", "Ag", "Ag", "Ag", "Ag", "Ag", "Ag", "Ag", "Ag", "Ag", "Ag", "Ag", "Ag", "Ag", "Ag", "Ag", "Ag", "Ag", "Ag", "Ag", "Ag", "Ag", "Ag", "Ag", "Ag", "Ag", "Ag", "Ag", "Ag", "Ag", "Ag", "Ag", "Ag", "Ag", "Ag", "Ag", "Ag", "Ag", "Ag", "Ag", "Ag", "Ag", "Ag", "Ag"], "positions_A": [[-17.228, 5.749, 19.644], [-17.224, 7.62, 21.163], [-17.221, 7.615, 17.939], [-18.846, 8.547, 19.64], [-18.85, 10.416, 21.162], [-18.857, 10.41, 17.936], [-13.992, 5.756, 19.642], [-13.987, 7.625, 21.161], [-13.988, 7.631, 17.938], [-15.608, 8.56, 19.642], [-15.61, 10.427, 21.163], [-15.62, 10.423, 17.935], [-17.233, 11.352, 19.642], [-17.227, 13.224, 21.163], [-17.233, 13.227, 17.949], [-10.759, 5.748, 19.637], [-10.754, 7.616, 21.158], [-10.749, 7.622, 17.927], [-12.369, 8.558, 19.638], [-12.375, 10.424, 21.159], [-12.372, 10.422, 17.927], [-13.995, 11.359, 19.637], [-13.993, 13.225, 21.16], [-14.0, 13.235, 17.936], [-7.525, 5.739, 19.642], [-7.519, 7.611, 21.161], [-7.514, 7.609, 17.942], [-9.135, 8.548, 19.637], [-9.136, 10.416, 21.159], [-9.127, 10.41, 17.927], [-10.756, 11.35, 19.637], [-10.762, 13.217, 21.16], [-10.761, 13.217, 17.93], [-9.567, 3.529, 15.223], [-6.725, 4.234, 15.226], [-3.881, 4.889, 15.22], [-1.058, 5.58, 15.212], [-9.066, 0.712, 15.227], [-6.243, 1.419, 15.226], [-3.416, 2.078, 15.225], [-0.576, 2.768, 15.227], [-8.478, -2.076, 15.222], [-5.661, -1.368, 15.224], [-2.815, -0.711, 15.219], [0.035, -0.024, 15.222], [-11.261, 4.555, 13.206], [-8.429, 5.256, 13.206], [-5.597, 5.956, 13.206], [-2.765, 6.657, 13.206], [-10.721, 1.752, 13.206], [-7.889, 2.453, 13.206], [-5.057, 3.153, 13.206], [-2.225, 3.854, 13.206], [-10.182, -1.051, 13.206], [-7.35, -0.35, 13.206], [-4.518, 0.35, 13.206], [-1.686, 1.051, 13.206], [0.0, 0.0, 11.15], [-8.496, -2.102, 11.15], [-5.664, -1.402, 11.15], [-2.832, -0.701, 11.15], [-1.079, 5.606, 11.15], [-9.575, 3.504, 11.15], [-6.743, 4.204, 11.15], [-3.911, 4.905, 11.15], [-0.539, 2.803, 11.15], [-9.036, 0.701, 11.15], [-6.204, 1.402, 11.15], [-3.372, 2.102, 11.15], [-1.686, 1.051, 9.099], [-10.182, -1.051, 9.099], [-7.35, -0.35, 9.099], [-4.518, 0.35, 9.099], [-2.765, 6.657, 9.099], [-11.261, 4.555, 9.099], [-8.429, 5.256, 9.099], [-5.597, 5.956, 9.099], [-2.225, 3.854, 9.099], [-10.721, 1.752, 9.099], [-7.889, 2.453, 9.099], [-5.057, 3.153, 9.099], [-3.372, 2.102, 7.092], [-0.539, 2.803, 7.092], [-9.036, 0.701, 7.092], [-6.204, 1.402, 7.092], [-2.832, -0.701, 7.092], [0.0, 0.0, 7.092], [-8.496, -2.102, 7.092], [-5.664, -1.402, 7.092], [-3.911, 4.905, 7.092], [-1.079, 5.606, 7.092], [-9.575, 3.504, 7.092], [-6.743, 4.204, 7.092]]}}, {"contact_thickness": "6 planes", "contact_strains": [0.0293, -0.0276], "area_A2": 99.8, "weight": 0.5, "values": {"electron_barrier_eV": 0.641, "hole_barrier_eV": 1.307, "work_function_of_slab_underside_eV": 4.296, "vacuum_level_change_on_adding_sheet_eV": 0.717, "rigid_work_of_separation_J_per_m2": 0.719, "spacing_between_outer_planes_A": 2.715}, "largest_force_eV_per_A": 0.009, "structure_from_learned_potential": {"cell_A": [[-1.618, 8.409, 0.0], [-11.328, -2.803, 0.0], [0.0, 0.0, 30.312]], "symbols": ["Mo", "S", "Se", "Mo", "S", "Se", "Mo", "S", "Se", "Mo", "S", "Se", "Mo", "S", "Se", "Mo", "S", "Se", "Mo", "S", "Se", "Mo", "S", "Se", "Mo", "S", "Se", "Mo", "S", "Se", "Mo", "S", "Se", "Ag", "Ag", "Ag", "Ag", "Ag", "Ag", "Ag", "Ag", "Ag", "Ag", "Ag", "Ag", "Ag", "Ag", "Ag", "Ag", "Ag", "Ag", "Ag", "Ag", "Ag", "Ag", "Ag", "Ag", "Ag", "Ag", "Ag", "Ag", "Ag", "Ag", "Ag", "Ag", "Ag", "Ag", "Ag", "Ag", "Ag", "Ag", "Ag", "Ag", "Ag", "Ag", "Ag", "Ag", "Ag", "Ag", "Ag", "Ag", "Ag", "Ag", "Ag", "Ag", "Ag", "Ag", "Ag", "Ag", "Ag", "Ag", "Ag", "Ag", "Ag", "Ag", "Ag", "Ag", "Ag", "Ag", "Ag", "Ag", "Ag", "Ag", "Ag", "Ag"], "positions_A": [[-17.226, 5.745, 21.767], [-17.225, 7.614, 23.309], [-17.22, 7.612, 20.085], [-18.843, 8.544, 21.768], [-18.851, 10.413, 23.309], [-18.854, 10.404, 20.082], [-13.99, 5.756, 21.768], [-13.99, 7.624, 23.309], [-13.983, 7.631, 20.087], [-15.608, 8.558, 21.769], [-15.614, 10.424, 23.312], [-15.614, 10.422, 20.082], [-17.233, 11.349, 21.769], [-17.228, 13.222, 23.307], [-17.225, 13.22, 20.094], [-10.758, 5.748, 21.767], [-10.754, 7.616, 23.308], [-10.747, 7.623, 20.078], [-12.369, 8.557, 21.769], [-12.377, 10.424, 23.309], [-12.374, 10.426, 20.081], [-13.997, 11.361, 21.771], [-13.995, 13.229, 23.311], [-13.995, 13.232, 20.084], [-7.524, 5.736, 21.766], [-7.516, 7.607, 23.307], [-7.512, 7.605, 20.088], [-9.132, 8.544, 21.767], [-9.136, 10.413, 23.308], [-9.13, 10.409, 20.082], [-10.756, 11.351, 21.769], [-10.76, 13.218, 23.309], [-10.763, 13.215, 20.077], [-9.55, 3.528, 17.318], [-6.715, 4.253, 17.326], [-3.879, 4.901, 17.32], [-1.048, 5.569, 17.313], [-9.077, 0.701, 17.322], [-6.252, 1.432, 17.326], [-3.417, 2.079, 17.324], [-0.579, 2.746, 17.325], [-8.483, -2.082, 17.319], [-5.657, -1.356, 17.326], [-2.818, -0.707, 17.328], [0.024, -0.041, 17.325], [-11.261, 4.555, 15.29], [-8.429, 5.256, 15.29], [-5.597, 5.956, 15.29], [-2.765, 6.657, 15.29], [-10.721, 1.752, 15.29], [-7.889, 2.453, 15.29], [-5.057, 3.153, 15.29], [-2.225, 3.854, 15.29], [-10.182, -1.051, 15.29], [-7.35, -0.35, 15.29], [-4.518, 0.35, 15.29], [-1.686, 1.051, 15.29], [0.0, 0.0, 13.203], [-8.496, -2.102, 13.203], [-5.664, -1.402, 13.203], [-2.832, -0.701, 13.203], [-1.079, 5.606, 13.203], [-9.575, 3.504, 13.203], [-6.743, 4.204, 13.203], [-3.911, 4.905, 13.203], [-0.539, 2.803, 13.203], [-9.036, 0.701, 13.203], [-6.204, 1.402, 13.203], [-3.372, 2.102, 13.203], [-1.686, 1.051, 11.12], [-10.182, -1.051, 11.12], [-7.35, -0.35, 11.12], [-4.518, 0.35, 11.12], [-2.765, 6.657, 11.12], [-11.261, 4.555, 11.12], [-8.429, 5.256, 11.12], [-5.597, 5.956, 11.12], [-2.225, 3.854, 11.12], [-10.721, 1.752, 11.12], [-7.889, 2.453, 11.12], [-5.057, 3.153, 11.12], [-3.372, 2.102, 9.033], [-0.539, 2.803, 9.033], [-9.036, 0.701, 9.033], [-6.204, 1.402, 9.033], [-2.832, -0.701, 9.033], [0.0, 0.0, 9.033], [-8.496, -2.102, 9.033], [-5.664, -1.402, 9.033], [-3.911, 4.905, 9.033], [-1.079, 5.606, 9.033], [-9.575, 3.504, 9.033], [-6.743, 4.204, 9.033], [-5.057, 3.153, 7.0], [-2.225, 3.854, 7.0], [-10.721, 1.752, 7.0], [-7.889, 2.453, 7.0], [-4.518, 0.35, 7.0], [-1.686, 1.051, 7.0], [-10.182, -1.051, 7.0], [-7.35, -0.35, 7.0], [-5.597, 5.956, 7.0], [-2.765, 6.657, 7.0], [-11.261, 4.555, 7.0], [-8.429, 5.256, 7.0]]}, "structure_after_dft": {"cell_A": [[-1.618, 8.409, 0.0], [-11.328, -2.803, 0.0], [0.0, 0.0, 30.312]], "symbols": ["Mo", "S", "Se", "Mo", "S", "Se", "Mo", "S", "Se", "Mo", "S", "Se", "Mo", "S", "Se", "Mo", "S", "Se", "Mo", "S", "Se", "Mo", "S", "Se", "Mo", "S", "Se", "Mo", "S", "Se", "Mo", "S", "Se", "Ag", "Ag", "Ag", "Ag", "Ag", "Ag", "Ag", "Ag", "Ag", "Ag", "Ag", "Ag", "Ag", "Ag", "Ag", "Ag", "Ag", "Ag", "Ag", "Ag", "Ag", "Ag", "Ag", "Ag", "Ag", "Ag", "Ag", "Ag", "Ag", "Ag", "Ag", "Ag", "Ag", "Ag", "Ag", "Ag", "Ag", "Ag", "Ag", "Ag", "Ag", "Ag", "Ag", "Ag", "Ag", "Ag", "Ag", "Ag", "Ag", "Ag", "Ag", "Ag", "Ag", "Ag", "Ag", "Ag", "Ag", "Ag", "Ag", "Ag", "Ag", "Ag", "Ag", "Ag", "Ag", "Ag", "Ag", "Ag", "Ag", "Ag", "Ag", "Ag"], "positions_A": [[-17.225, 5.75, 21.705], [-17.221, 7.621, 23.225], [-17.218, 7.616, 20.001], [-18.842, 8.548, 21.702], [-18.846, 10.417, 23.224], [-18.854, 10.411, 19.999], [-13.989, 5.758, 21.704], [-13.985, 7.627, 23.224], [-13.984, 7.633, 20.001], [-15.604, 8.562, 21.704], [-15.608, 10.429, 23.225], [-15.616, 10.426, 19.996], [-17.23, 11.353, 21.704], [-17.225, 13.225, 23.224], [-17.23, 13.228, 20.011], [-10.756, 5.75, 21.702], [-10.751, 7.618, 23.222], [-10.746, 7.622, 19.993], [-12.366, 8.56, 21.702], [-12.372, 10.427, 23.223], [-12.369, 10.424, 19.993], [-13.992, 11.361, 21.7], [-13.992, 13.227, 23.224], [-13.997, 13.237, 20.0], [-7.521, 5.74, 21.704], [-7.516, 7.612, 23.223], [-7.512, 7.609, 20.005], [-9.131, 8.549, 21.701], [-9.132, 10.418, 23.222], [-9.124, 10.41, 19.992], [-10.752, 11.351, 21.701], [-10.758, 13.218, 23.224], [-10.758, 13.218, 19.995], [-9.567, 3.531, 17.284], [-6.726, 4.238, 17.289], [-3.882, 4.888, 17.282], [-1.057, 5.575, 17.273], [-9.067, 0.713, 17.287], [-6.243, 1.423, 17.287], [-3.415, 2.076, 17.287], [-0.574, 2.763, 17.289], [-8.478, -2.074, 17.28], [-5.66, -1.364, 17.286], [-2.814, -0.712, 17.282], [0.035, -0.029, 17.283], [-11.261, 4.555, 15.267], [-8.429, 5.256, 15.267], [-5.597, 5.956, 15.267], [-2.765, 6.657, 15.267], [-10.721, 1.752, 15.267], [-7.889, 2.453, 15.267], [-5.057, 3.153, 15.267], [-2.225, 3.854, 15.267], [-10.182, -1.051, 15.267], [-7.35, -0.35, 15.267], [-4.518, 0.35, 15.267], [-1.686, 1.051, 15.267], [0.0, 0.0, 13.22], [-8.496, -2.102, 13.22], [-5.664, -1.402, 13.22], [-2.832, -0.701, 13.22], [-1.079, 5.606, 13.22], [-9.575, 3.504, 13.22], [-6.743, 4.204, 13.22], [-3.911, 4.905, 13.22], [-0.539, 2.803, 13.22], [-9.036, 0.701, 13.22], [-6.204, 1.402, 13.22], [-3.372, 2.102, 13.22], [-1.686, 1.051, 11.173], [-10.182, -1.051, 11.173], [-7.35, -0.35, 11.173], [-4.518, 0.35, 11.173], [-2.765, 6.657, 11.173], [-11.261, 4.555, 11.173], [-8.429, 5.256, 11.173], [-5.597, 5.956, 11.173], [-2.225, 3.854, 11.173], [-10.721, 1.752, 11.173], [-7.889, 2.453, 11.173], [-5.057, 3.153, 11.173], [-3.372, 2.102, 9.132], [-0.539, 2.803, 9.132], [-9.036, 0.701, 9.132], [-6.204, 1.402, 9.132], [-2.832, -0.701, 9.132], [0.0, 0.0, 9.132], [-8.496, -2.102, 9.132], [-5.664, -1.402, 9.132], [-3.911, 4.905, 9.132], [-1.079, 5.606, 9.132], [-9.575, 3.504, 9.132], [-6.743, 4.204, 9.132], [-5.057, 3.153, 7.122], [-2.225, 3.854, 7.122], [-10.721, 1.752, 7.122], [-7.889, 2.453, 7.122], [-4.518, 0.35, 7.122], [-1.686, 1.051, 7.122], [-10.182, -1.051, 7.122], [-7.35, -0.35, 7.122], [-5.597, 5.956, 7.122], [-2.765, 6.657, 7.122], [-11.261, 4.555, 7.122], [-8.429, 5.256, 7.122]]}}], "notes_on_the_results": {"notes": ["the sheet is polar, so its ionisation energy and affinity are those of the side that faces the contact; on the free sheet's far side the vacuum level differs from that side's by +0.74 eV, in r²SCAN+rVV10", "some of the sheet's atoms lie about a bond's length from the contact's, so mixed states may lie in its gap"]}, "run_times": ["starting structure from the learned potential PET-MAD, 2 runs (93 to 105 atoms): 32 to 36 s each on 16 vCPUs (AMD EPYC).", "r²SCAN+rVV10 relaxation in our DFT code (93 atoms): 992 s on 16 vCPUs (Intel Xeon).", "r²SCAN+rVV10 single point in our DFT code, 2 runs (93 to 105 atoms): 270 to 284 s each on 60 vCPUs (AMD EPYC).", "r²SCAN+rVV10 single points on the whole and its two parts in our DFT code (93 atoms): 206 s on 16 vCPUs (AMD EPYC).", "r²SCAN+rVV10 relaxation in our DFT code (105 atoms): 399 s on 60 vCPUs (AMD EPYC).", "r²SCAN+rVV10 single points on the whole and its two parts in our DFT code (105 atoms): 189 s on 60 vCPUs (AMD EPYC).", "single point in r²SCAN+rVV10, in our DFT code, 2 runs (60 to 72 atoms): 56 to 81 s each on 16 vCPUs (AMD EPYC)."]}